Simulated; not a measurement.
{"formula": "HfRhPtIn", "space_group": "I-4m2", "property": "plasma frequency and Fermi velocity", "method": {"name": "r²SCAN", "program": "The DFT code and BoltzTraP2 26.3.1", "known_error": "In our tests on 28 metals, its plasma frequencies missed the measured ones by 13% in the median and were mostly too high, most of all in the magnets Fe and FeSn, at 1.7 and 2.6 times the measured."}, "notes": ["BoltzTraP2 interpolated the bands from 5169 irreducible k-points. The sums over the Fermi surface are at 300 K, without spin–orbit coupling. The plasma frequency is Drude's, unscreened. All electrons are taken to have one mean free path λ, which isn't calculated. Correlations that make electrons heavier are left out."], "structure": {"cell": {"a": 4.232, "c": 7.605}, "sites": [["Hf", "2a", 0, 0, 0], ["Rh", "2c", 0, 0.5, 0.25], ["Pt", "2d", 0, 0.5, 0.75], ["In", "2b", 0, 0, 0.5]], "relaxed_in": "r²SCAN", "starting_structure": "a calculated one from the Alexandria database"}, "values": {"plasma_frequency_eV": 2.27, "rms_fermi_velocity_1e5_m_per_s": 4.26, "resistivity_times_mean_free_path_1e-16_ohm_m2": 44.5, "lowest_plasma_frequency_eV": 1.94, "highest_plasma_frequency_eV": 2.82, "resistivity_times_mean_free_path_along_best_axis_1e-16_ohm_m2": 31.1, "resistivity_times_mean_free_path_along_worst_axis_1e-16_ohm_m2": 56.6}, "ground_state": {"method": "r²SCAN", "program": "dft", "energy_above_hull_meV_per_atom": 49, "magnetic_order": "none"}, "notes_on_the_results": {"notes": ["The plasma frequency is 1.94 eV in the ab plane and 2.82 along c, with a root mean square of 2.27. On their own k-mesh, these sums have 0.18 states per eV and atom at the Fermi level.", "The resistivity times λ is 56.6 × 10⁻¹⁶ Ω m² in the ab plane and 31.1 along c, with a harmonic mean of 44.5."]}, "run_times": {"this_property": ["r²SCAN single point with band energies, 7 runs (4 atoms, 9×9×9 k-mesh): from 12 s (bands at 105 k-points) to 32 s (bands at 320 k-points) on 4 vCPUs (AMD EPYC), summing to 2.5 min.", "r²SCAN single point with band energies, 4 runs (4 atoms, 9×9×9 k-mesh): from 14 s (bands at 1,723 k-points) to 21 s (bands at 1,881 k-points) on 16 vCPUs (AMD EPYC), summing to 66 s.", "BoltzTraP2, band interpolation and Boltzmann transport, 4 runs (4 atoms, 4 bands): from 5 s (105 irreducible k-points) to 23 s (1,881 irreducible k-points) on 4 vCPUs (AMD EPYC), summing to 42 s.", "BoltzTraP2, band interpolation and Boltzmann transport (4 atoms, 4 bands, 5,169 irreducible k-points): 1.9 min on 32 vCPUs (Intel Xeon).", "Together these used 91 vCPU-minutes."]}}